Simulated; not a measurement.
{"formula": "KTlSr2Cl6", "space_group": "R3", "property": "band gap", "method": {"name": "HSE06, without phonons or spin–orbit coupling, but for the values that name the coupling", "program": "dft", "known_error": "In our tests on ten halides of Tl or Pb, HSE06 without spin–orbit coupling missed the measured gap by 0.3 eV on average, either way."}, "notes": ["The change that spin–orbit coupling makes to the gap is from HSE06 made self-consistent with it.", "In our tests on five halides of Tl or Pb, HSE06's gap with the coupling was 0.4 to 1.0 eV narrower than the measured one.", "Coordinates of k are in the reciprocal axes of the conventional cell."], "structure": {"cell": {"a": 7.703, "c": 19.066}, "sites": [["K", "3a", 0, 0, 0], ["Tl", "3a", 0, 0, 0.4962], ["Sr", "3a", 0, 0, 0.2183], ["Sr", "3a", 0, 0, 0.7162], ["Cl", "9b", 0.0639, 0.3567, 0.2874], ["Cl", "9b", 0.0754, 0.7207, 0.7886]], "relaxed_in": "r²SCAN+rVV10", "starting_structure": "a calculated one from the Alexandria database"}, "values": {"band_gap_eV": 5.47, "gap_type": "direct", "valence_top_at": "zone-boundary point k = (0, 0, 1.5)", "conduction_bottom_at": "zone-boundary point k = (0, 0, 1.5)", "least_direct_gap_eV": 5.47, "band_gap_with_spin_orbit_eV": 5.2, "least_direct_gap_with_spin_orbit_eV": 5.2}, "ground_state": {"method": "r²SCAN+rVV10", "program": "dft", "energy_above_hull_meV_per_atom": 63, "band_gap_eV": 4.83, "band_gap_with_spin_orbit_eV": 4.54, "magnetic_order": "none"}, "run_times": {"this_property": ["HSE06 single point with band energies, 2 runs (10 atoms, 16 k-points, bands at 2 k-points): 8 to 17 s each on 16 vCPUs.", "HSE06+SOC single point with band energies (10 atoms, 16 k-points, bands at 2 k-points): 3.9 min on 16 vCPUs (Intel Xeon).", "Together these used 69 vCPU-minutes."]}}